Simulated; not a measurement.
{"formula": "ScAl7N8", "space_group": "Cm", "property": "a dopant's or impurity's charge states, levels and formation energy", "of": {"defect": "Cr on Al's site", "site": ["Al", "2a", 0.5068, 0, 0.0055]}, "series": ["Guests on Al's site in ScAl7N8 (Cm)", "Cr on Al's site in different crystals"], "results": {"r²SCAN": {"method": {"name": "r²SCAN supercell at one k-point, searched from several starting structures in PBEsol, corrected for its size, and set against HSE06's band edges, with the energies of the states that are stable or nearly so from a larger supercell of 128 atoms", "program": "VASP 6.6.1 for the supercells and the alignment of the band edges, and our DFT code for the host's permittivities, gap in HSE06 and competing phases, with our own scripts for the search, the relaxations and the size correction", "known_error": "As it's run here, against 45 measured levels of 3d metals on a site (19 in Si or Ge), this method was 0.21 eV off on average, or 17% of the gap (101% at worst), and mostly too high, where guessing mid-gap is 24% off. Any that it didn't find in the gap (8) count as at its edge. That missed our pass mark, since it often mistook the change from one guest to another. As it's run here, 30 levels of 3d metals were 0.19 eV from measured ones on average, or 22% of their mean depth, and mostly too high. Any that it didn't find in the gap (1) count as at its edge. The tests of the method as it's run here weren't blind: the calculation, and our rules for which values count, were refined after results on those cases had been seen, though nothing was fitted to them. With earlier builds and no larger supercell, a blind test passed our mark on 28 levels of Ti to Cu, nearly all in tetrahedral semiconductors, whose depths were 0.18 eV from measured ones on average (21% of the mean depth), though both in gaps of over 3.5 eV were 0.8 eV too high. Formation energies were checked only for 8 interstitial 3d metals in Si, and were 0.43 eV (16%) from measured ones on average, and mostly too low.", "formation_energies": "They are VASP's, all lowered by 0.07 eV, which is our DFT code's difference from it on single points at a charge of +1, each with its own elements. That is because VASP's PAW files here are lighter."}, "values": {"host_band_gap_in_HSE06_eV": 5.35, "stable_charges": [3, 2, 1, 0, -1, -2], "transition_levels": [{"charges": "+3/+2", "above_valence_band_eV": 0.3, "below_conduction_band_eV": 5.04}, {"charges": "+2/+1", "above_valence_band_eV": 1.01, "below_conduction_band_eV": 4.34}, {"charges": "+1/0", "above_valence_band_eV": 2.77, "below_conduction_band_eV": 2.58}, {"charges": "0/-1", "above_valence_band_eV": 3.66, "below_conduction_band_eV": 1.68}, {"charges": "-1/-2", "above_valence_band_eV": 4.72, "below_conduction_band_eV": 0.63}], "formation_energy_with_fermi_level_at_valence_band_top_eV": {"+3": -2.59, "+2": -2.29, "+1": -1.28, "0": 1.48, "-1": 5.14, "-2": 9.86, "-3": 16.15}, "formation_energy_with_fermi_level_in_mid_gap_eV": 1.39, "growth_for_these_energies": {"favours_the_defect": "most", "chemical_potentials_from_elements_at_0_K_eV": {"Cr": 0.0, "Al": -1.46}, "in_equilibrium_with": ["the phases into which the crystal would decompose, in its place", "solid ScCrN₂ from our own calculations", "solid AlN from the Materials Project", "solid ScN from the Materials Project"]}, "unpaired_electrons": {"+3": 0, "+2": 1, "+1": 2, "0": 3, "-1": 4, "-2": 5}, "capture_of_a_carrier": {"charge_before": 0, "captures": "hole", "zero_phonon_line_eV": 2.77, "relaxation_energy_eV": 0.73, "mean_phonon_energy_meV": 79, "huang_rhys_factor": 9.3, "classical_barrier_to_nonradiative_capture_eV": 1.41, "emission_peak_if_radiative_eV": 2.03, "emission_width_at_300_K_eV": 0.59}}, "bader_charges": {"method": "Bader's partition of r²SCAN's density in our DFT code, on VASP's structures and spins, in units of e. They are usually much smaller than formal charges.", "by_the_cell's_charge": {"+3": {"guest": 1.9, "atom_that_it_replaces": 2.5, "nearest_neighbours": [{"element": "N", "count": 4, "mean_charge": -1.78, "in_the_perfect_crystal": -2.42}]}, "+2": {"guest": 1.84, "atom_that_it_replaces": 2.5, "nearest_neighbours": [{"element": "N", "count": 4, "mean_charge": -1.92, "in_the_perfect_crystal": -2.42}]}, "+1": {"guest": 1.75, "atom_that_it_replaces": 2.5, "nearest_neighbours": [{"element": "N", "count": 4, "mean_charge": -2.06, "in_the_perfect_crystal": -2.42}]}, "0": {"guest": 1.58, "atom_that_it_replaces": 2.5, "nearest_neighbours": [{"element": "N", "count": 4, "mean_charge": -2.19, "in_the_perfect_crystal": -2.42}]}, "−1": {"guest": 1.28, "atom_that_it_replaces": 2.5, "nearest_neighbours": [{"element": "N", "count": 4, "mean_charge": -2.27, "in_the_perfect_crystal": -2.42}]}, "−2": {"guest": 0.87, "atom_that_it_replaces": 2.5, "nearest_neighbours": [{"element": "N", "count": 4, "mean_charge": -2.32, "in_the_perfect_crystal": -2.42}]}}}, "second_code": {"method": "Our DFT code repeated the stable states in r²SCAN as single points on VASP's structures and spins, with its own PAW files and its own energies of the elements. It then searched each for a lower electronic state, with the spin free and the atoms held. The structures, the band edges, any change in a larger supercell and any hydrogen-like estimate are taken from the first calculation, so those aren't checked.", "levels_above_valence_band": {"(+3/+2)": {"VASP_eV": 0.3, "dft_eV": 0.32, "difference_as_percent_of_the_gap": 0.3}, "(+2/+1)": {"VASP_eV": 1.01, "dft_eV": 1.01, "difference_as_percent_of_the_gap": 0.1}, "(+1/0)": {"VASP_eV": 2.77, "dft_eV": 2.78, "difference_as_percent_of_the_gap": 0.3}, "(0/−1)": {"VASP_eV": 3.66, "dft_eV": 3.67, "difference_as_percent_of_the_gap": 0.1}, "(−1/−2)": {"VASP_eV": 4.72, "dft_eV": 4.72, "difference_as_percent_of_the_gap": 0.1}}, "formation_energy_from_the_elements_in_mid_gap": {"VASP_eV": 2.91, "dft_eV": 2.84, "difference_as_percent": -2.3}, "search_by_charge": {"+3": "It found no state more than 0.05 eV lower.", "+2": "It found no state more than 0.05 eV lower.", "+1": "It found no state more than 0.05 eV lower.", "0": "It found no state more than 0.05 eV lower.", "−1": "It found no state more than 0.05 eV lower.", "−2": "It found no state more than 0.05 eV lower."}}, "g0w0": {"method": "Our DFT code ran G₀W₀ from r²SCAN, without spin–orbit coupling, on the host's own cell, with a k-mesh of 3×3×3, and on the defect's closed shells, with the supercell's 64 sites and one k-point. A closed shell's quasiparticle gives the level with the atoms held, and our own code corrects that for the cell's size, taking its charge as a point. VASP's energy of the relaxation that follows is added where an electron leaves, and subtracted where one arrives. A level that takes several electrons at once is the mean of its steps. These levels weren't converged in the cell's size or checked against measurements, and a d or f level can depend strongly on the functional from which G₀W₀ starts.", "host's_gap_eV": 5.98, "levels": {"(+3/+2)": {"r²SCAN's_level_as_percent_of_HSE06's_gap": 6, "G₀W₀'s_level_above_its_valence_band_eV": 0.42, "as_percent_of_its_gap": 7, "steps": [{"from_charge": 3, "to_charge": 2, "G₀W₀'s_level_with_the_atoms_held_eV": 0.92, "r²SCAN's_relaxation_energy_eV": 0.52, "change_in_a_larger_supercell_eV": 0.02}]}}}}, "HSE06": {"method": {"name": "HSE06 supercell at one k-point, with the atoms relaxed from where r²SCAN left them after a search in PBEsol, and corrected for its size, with r²SCAN's changes of energy in a larger supercell of 128 atoms", "program": "Our DFT code, after the semilocal runs in VASP 6.6.1, with our own scripts for the search, the relaxations and the size correction", "known_error": "As it's run here, against 45 measured levels of 3d metals on a site (19 in Si or Ge), this method was 0.18 eV off on average, or 16% of the gap (101% at worst), where guessing mid-gap is 24% off. Any that it didn't find in the gap (7) count as at its edge. That missed our pass mark, since it often mistook the change from one guest to another. As it's run here, 30 levels of 3d metals were 0.18 eV from measured ones on average, or 21% of their mean depth. Any that it didn't find in the gap (5) count as at its edge. The tests of the method as it's run here weren't blind: the calculation, and our rules for which values count, were refined after results on those cases had been seen, though nothing was fitted to them."}, "values": {"host_band_gap_eV": 5.35, "stable_charges": [2, 1, 0, -1, -2], "transition_levels": [{"charges": "+2/+1", "above_valence_band_eV": 0.53, "below_conduction_band_eV": 4.81}, {"charges": "+1/0", "above_valence_band_eV": 2.41, "below_conduction_band_eV": 2.94}, {"charges": "0/-1", "above_valence_band_eV": 3.39, "below_conduction_band_eV": 1.96}, {"charges": "-1/-2", "above_valence_band_eV": 4.71, "below_conduction_band_eV": 0.63}], "capture_of_a_carrier": {"charge_before": 1, "captures": "electron", "zero_phonon_line_eV": 2.94, "relaxation_energy_eV": 0.87, "mean_phonon_energy_meV": 90, "huang_rhys_factor": 9.7, "classical_barrier_to_nonradiative_capture_eV": 1.23, "emission_peak_if_radiative_eV": 2.07, "emission_width_at_300_K_eV": 0.68}}}, "DD-RSH-CAM": {"method": {"name": "DD-RSH-CAM supercell at one k-point, with the atoms relaxed from where r²SCAN left them after a search in PBEsol, and corrected for its size, with r²SCAN's changes of energy in a larger supercell of 128 atoms", "program": "Our DFT code, after the semilocal runs in VASP 6.6.1, with our own scripts for the search, the relaxations and the size correction", "known_error": "As it's run here, against 42 measured levels of 3d metals on a site (19 in Si or Ge), this method was 0.23 eV off on average, or 19% of the gap (89% at worst), where guessing mid-gap is 24% off. Any that it didn't find in the gap (7) count as at its edge. That missed our pass mark, since it often mistook the change from one guest to another. It gave no value for 3 more. As it's run here, 27 levels of 3d metals were 0.44 eV from measured ones on average, or 51% of their mean depth. We count that as a miss. Any that it didn't find in the gap (7) count as at its edge. It gave no value for 3 more, which may be the harder ones. The tests of the method as it's run here weren't blind: the calculation, and our rules for which values count, were refined after results on those cases had been seen, though nothing was fitted to them."}, "values": {"host_band_gap_eV": 6.0, "stable_charges": [2, 1, 0, -1, -2], "transition_levels": [{"charges": "+2/+1", "above_valence_band_eV": 0.22, "below_conduction_band_eV": 5.79}, {"charges": "+1/0", "above_valence_band_eV": 2.35, "below_conduction_band_eV": 3.66}, {"charges": "0/-1", "above_valence_band_eV": 3.75, "below_conduction_band_eV": 2.25}, {"charges": "-1/-2", "above_valence_band_eV": 5.52, "below_conduction_band_eV": 0.48}], "capture_of_a_carrier": {"charge_before": 1, "captures": "electron", "zero_phonon_line_eV": 3.66, "relaxation_energy_eV": 1.02, "mean_phonon_energy_meV": 93, "huang_rhys_factor": 11.1, "classical_barrier_to_nonradiative_capture_eV": 1.69, "emission_peak_if_radiative_eV": 2.63, "emission_width_at_300_K_eV": 0.75}}}}, "agreement": "The functionals r²SCAN, HSE06 and DD-RSH-CAM agree that this defect can turn positive (a donor level) or negative (an acceptor level), but not on its charges: in r²SCAN it is stable at a charge of +3, +2, +1, 0, −1 and −2; in HSE06 and DD-RSH-CAM at +2, +1, 0, −1 and −2. A level counts here however deep it is, and needn't dope the crystal. Of the levels that can be compared, (+2/+1) differs most: r²SCAN, HSE06 and DD-RSH-CAM put it 19%, 10% and 4% of the way up their gaps, and differ by 15% of the gap. These results aren't independent: the hybrids start from r²SCAN's structures and spins, or from each other's, and try no other charge, and r²SCAN takes HSE06's band edges.", "formation_energy_from_the_elements_in_mid_gap": {"about": "The guest comes from its element at 0 K, and any atom that it replaces returns to its own, so no compound limits their chemical potentials. The Fermi level is in the middle of HSE06's gap, and each method has its own lowest charge there. The elements have r²SCAN's structures and magnetic orders in each method, but for weak moments and moves worth under 0.05 eV, and any change that r²SCAN found in a larger supercell is added in each. Unless it's noted otherwise, the r²SCAN and rev-vdW-DF2 values are VASP's, shifted by our DFT code's difference from it on single points in r²SCAN. The HSE06 value comes from the same code and supercells as its levels, with no dispersion forces. The rev-vdW-DF2 value comes from single points in VASP on r²SCAN's structures and spins, at each charge within 0.5 eV of the lowest in r²SCAN. HSE06's and rev-vdW-DF2's formation energies haven't been checked against measurements. The charge in mid-gap is +1 in r²SCAN, 0 in HSE06, +1 in rev-vdW-DF2. HSE06's value rests on elemental Cr, and a hybrid is poorly suited to a magnetic metal.", "r²SCAN": {"program": "VASP, shifted towards our DFT code", "charge": 1, "energy_eV": 2.84}, "HSE06": {"program": "our DFT code", "charge": 0, "energy_eV": 2.77, "by_charge_with_fermi_level_at_valence_band_top_eV": {"+2": -0.17, "+1": 0.37, "0": 2.77, "−1": 6.16, "−2": 10.88}}, "rev-vdW-DF2": {"program": "VASP, shifted towards our DFT code", "charge": 1, "energy_eV": 3.01}, "agreement": {"on_the_sign": "they agree", "spread_eV": 0.24, "spread_as_percent_of_the_mean_size": 8}}, "explaining_quantities": {"about": "These are for the first supercell, and the charges that came out stable, except those whose energy is only an estimate. Each functional relaxes from the last one's structure, and stops once it's predicted to gain under 8 meV more (16 in r²SCAN, after its first step), so distances may be a few hundredths of an Å off its own minimum, or still the last one's. One k-point can split bonds that should be equal, by as much as 6% for a soft centre in a narrow gap, and so a splitting of that size doesn't show a real distortion. A guest's move off its site may be false too. Orbitals are Kohn–Sham ones at the supercell's one k-point, which misses the band edges, and count from that functional's own valence-band top with no correction for the cell's charge, so they aren't transition levels. The nearest atoms needn't all be bonded.", "host_band_edges_on_r²SCAN's_structure_with_the_mean_potentials_aligned": {"r²SCAN": {"valence_band_top_eV": 0.0, "conduction_band_bottom_eV": 4.67}, "HSE06": {"valence_band_top_eV": -0.62, "conduction_band_bottom_eV": 4.72}}, "host_static_permittivity_in_r²SCAN_principal_values": [8.4, 8.5, 10.1], "r²SCAN": {"moments_and_shares": "within VASP's atomic spheres", "nearest_atoms_of_the_replaced_atom_Å": {"N": [1.87, 1.87, 1.93, 1.95]}, "by_charge": {"+3": {"no_atom_moved_in_this_functional": true, "nearest_atoms_Å": {"N": [1.74, 1.74, 1.78, 1.81]}, "guest_off_its_site_Å": 0.02, "largest_move_of_a_host_atom_Å": 0.16, "the_cell's_moment_μB": 0, "highest_filled_orbital": {"eV": -0.21, "percent_on_the_guest": 1}, "lowest_empty_orbital": {"eV": 0.98, "percent_on_the_guest": 73}}, "+2": {"no_atom_moved_in_this_functional": true, "nearest_atoms_Å": {"N": [1.78, 1.78, 1.85, 1.85]}, "guest_off_its_site_Å": 0.02, "largest_move_of_a_host_atom_Å": 0.12, "the_cell's_moment_μB": 1, "moment_on_the_guest_μB": 1.04, "highest_filled_orbital": {"eV": 0.45, "percent_on_the_guest": 62}, "lowest_empty_orbital": {"eV": 1.25, "percent_on_the_guest": 66}}, "+1": {"no_atom_moved_in_this_functional": true, "nearest_atoms_Å": {"N": [1.83, 1.84, 1.91, 1.95]}, "guest_off_its_site_Å": 0.06, "largest_move_of_a_host_atom_Å": 0.07, "the_cell's_moment_μB": 2, "moment_on_the_guest_μB": 1.82, "highest_filled_orbital": {"eV": 0.9, "percent_on_the_guest": 62}, "lowest_empty_orbital": {"eV": 2.69, "percent_on_the_guest": 70}}, "0": {"nearest_atoms_Å": {"N": [1.95, 1.95, 2.0, 2.05]}, "guest_off_its_site_Å": 0.12, "largest_move_of_a_host_atom_Å": 0.16, "the_cell's_moment_μB": 3, "moment_on_the_guest_μB": 2.52, "highest_filled_orbital": {"eV": 2.06, "percent_on_the_guest": 68}, "lowest_empty_orbital": {"eV": 3.03, "percent_on_the_guest": 67}}, "-1": {"nearest_atoms_Å": {"N": [2.06, 2.06, 2.07, 2.09]}, "guest_off_its_site_Å": 0.09, "largest_move_of_a_host_atom_Å": 0.22, "the_cell's_moment_μB": 4, "moment_on_the_guest_μB": 3.04, "highest_filled_orbital": {"eV": 2.6, "percent_on_the_guest": 70}, "lowest_empty_orbital": {"eV": 3.55, "percent_on_the_guest": 79}}, "-2": {"nearest_atoms_Å": {"N": [2.12, 2.12, 2.18, 2.2]}, "guest_off_its_site_Å": 0.15, "largest_move_of_a_host_atom_Å": 0.38, "the_cell's_moment_μB": 5, "moment_on_the_guest_μB": 3.47, "highest_filled_orbital": {"eV": 3.34, "percent_on_the_guest": 84}, "lowest_empty_orbital": {"eV": 5.22, "percent_on_the_guest": 11}}}}, "HSE06": {"moments_and_shares": "Hirshfeld's and Voronoi's, in our DFT code", "nearest_atoms_of_the_replaced_atom_Å": {"N": [1.88, 1.88, 1.93, 1.96]}, "by_charge": {"+2": {"nearest_atoms_Å": {"N": [1.77, 1.77, 1.84, 1.84]}, "guest_off_its_site_Å": 0.01, "largest_move_of_a_host_atom_Å": 0.13, "the_cell's_moment_μB": 1, "moment_on_the_guest_μB": 1.04, "highest_filled_orbital": {"eV": -0.03, "percent_on_the_guest": 25}, "lowest_empty_orbital": {"eV": 2.32, "percent_on_the_guest": 59}}, "+1": {"nearest_atoms_Å": {"N": [1.83, 1.83, 1.91, 1.94]}, "guest_off_its_site_Å": 0.05, "largest_move_of_a_host_atom_Å": 0.07, "the_cell's_moment_μB": 2, "moment_on_the_guest_μB": 1.89, "highest_filled_orbital": {"eV": 0.33, "percent_on_the_guest": 31}, "lowest_empty_orbital": {"eV": 3.69, "percent_on_the_guest": 55}}, "0": {"nearest_atoms_Å": {"N": [1.94, 1.94, 2.01, 2.04]}, "guest_off_its_site_Å": 0.11, "largest_move_of_a_host_atom_Å": 0.15, "the_cell's_moment_μB": 3, "moment_on_the_guest_μB": 2.68, "highest_filled_orbital": {"eV": 1.57, "percent_on_the_guest": 48}, "lowest_empty_orbital": {"eV": 4.04, "percent_on_the_guest": 53}}, "-1": {"nearest_atoms_Å": {"N": [2.07, 2.07, 2.08, 2.09]}, "guest_off_its_site_Å": 0.07, "largest_move_of_a_host_atom_Å": 0.21, "the_cell's_moment_μB": 4, "moment_on_the_guest_μB": 3.38, "highest_filled_orbital": {"eV": 2.31, "percent_on_the_guest": 55}, "lowest_empty_orbital": {"eV": 4.95, "percent_on_the_guest": 63}}, "-2": {"nearest_atoms_Å": {"N": [2.13, 2.13, 2.18, 2.22]}, "guest_off_its_site_Å": 0.14, "largest_move_of_a_host_atom_Å": 0.39, "the_cell's_moment_μB": 5, "moment_on_the_guest_μB": 3.98, "highest_filled_orbital": {"eV": 3.1, "percent_on_the_guest": 60}, "lowest_empty_orbital": {"eV": 6.18, "percent_on_the_guest": 6}}}}, "DD-RSH-CAM": {"moments_and_shares": "Hirshfeld's and Voronoi's, in our DFT code", "nearest_atoms_of_the_replaced_atom_Å": {"N": [1.87, 1.87, 1.94, 1.96]}, "by_charge": {"+2": {"nearest_atoms_Å": {"N": [1.76, 1.76, 1.82, 1.83]}, "guest_off_its_site_Å": 0.01, "largest_move_of_a_host_atom_Å": 0.13, "the_cell's_moment_μB": 1, "moment_on_the_guest_μB": 1.25, "highest_filled_orbital": {"eV": -0.22, "percent_on_the_guest": 0}, "lowest_empty_orbital": {"eV": 3.21, "percent_on_the_guest": 58}}, "+1": {"nearest_atoms_Å": {"N": [1.83, 1.83, 1.91, 1.93]}, "guest_off_its_site_Å": 0.04, "largest_move_of_a_host_atom_Å": 0.07, "the_cell's_moment_μB": 2, "moment_on_the_guest_μB": 2.01, "highest_filled_orbital": {"eV": -0.07, "percent_on_the_guest": 5}, "lowest_empty_orbital": {"eV": 4.67, "percent_on_the_guest": 46}}, "0": {"nearest_atoms_Å": {"N": [1.94, 1.94, 2.03, 2.04]}, "guest_off_its_site_Å": 0.11, "largest_move_of_a_host_atom_Å": 0.15, "the_cell's_moment_μB": 3, "moment_on_the_guest_μB": 2.76, "highest_filled_orbital": {"eV": 0.83, "percent_on_the_guest": 29}, "lowest_empty_orbital": {"eV": 5.23, "percent_on_the_guest": 52}}, "-1": {"nearest_atoms_Å": {"N": [2.1, 2.1, 2.1, 2.12]}, "guest_off_its_site_Å": 0.07, "largest_move_of_a_host_atom_Å": 0.23, "the_cell's_moment_μB": 4, "moment_on_the_guest_μB": 3.52, "highest_filled_orbital": {"eV": 1.74, "percent_on_the_guest": 46}, "lowest_empty_orbital": {"eV": 6.53, "percent_on_the_guest": 53}}, "-2": {"nearest_atoms_Å": {"N": [2.16, 2.16, 2.2, 2.28]}, "guest_off_its_site_Å": 0.11, "largest_move_of_a_host_atom_Å": 0.41, "the_cell's_moment_μB": 5, "moment_on_the_guest_μB": 4.13, "highest_filled_orbital": {"eV": 3.14, "percent_on_the_guest": 61}, "lowest_empty_orbital": {"eV": 6.94, "percent_on_the_guest": 6}}}}}, "structure": {"host": {"relaxed_in": "r²SCAN", "relaxed_by": "our DFT code", "cell": {"a": 10.037, "b": 6.322, "c": 7.426, "beta": 132.42}, "sites": [["Sc", "2a", 0, 0, 0], ["Al", "2a", 0.0914, 0, 0.6677], ["Al", "2a", 0.5068, 0, 0.0055], ["Al", "2a", 0.5827, 0, 0.6645], ["Al", "4b", 0.2545, 0.253, 0.5017], ["Al", "4b", 0.3413, 0.2476, 0.1728], ["N", "2a", 0.2063, 0, 1.0004], ["N", "2a", 0.2828, 0, 0.6684], ["N", "2a", 0.7005, 0, 0.0034], ["N", "2a", 0.7621, 0, 0.6476], ["N", "4b", 0.0329, 0.2643, 0.1804], ["N", "4b", 0.4455, 0.2523, 0.5034]], "starting_structure": "an ordered model of a disordered alloy, made by putting other elements into a structure from the Materials Project or the Crystallography Open Database and relaxing it with the learned potential PET-OMat"}, "defect_in_r²SCAN": {"supercell_vectors_Å": [[-5.012, 6.322, 5.48], [5.012, 6.322, -5.48], [-5.026, 6.322, -5.484]], "the_16_nearest_atoms_from_the_guest_by_charge_Å": {"+3": [["N", -0.58, -1.35, 0.93], ["N", -0.59, 1.35, 0.94], ["N", 1.78, 0.0, 0.01], ["N", -0.54, 0.0, -1.72], ["N", -3.0, 0.0, -0.01], ["Al", 2.46, 0.0, -1.94], ["Al", -2.55, 0.0, -1.83], ["Sc", -0.07, 3.17, -0.01], ["Al", -2.6, 1.56, 0.93], ["Al", -2.6, -1.56, 0.93], ["Sc", -0.07, -3.17, -0.01], ["Al", 2.52, 1.67, 0.97], ["Al", 2.52, -1.67, 0.97], ["Al", 0.02, 1.56, 2.8], ["Al", 0.02, -1.56, 2.8], ["Al", 0.0, 1.67, -2.77]], "+2": [["N", -0.59, -1.38, 0.97], ["N", -0.59, 1.37, 0.97], ["N", -0.51, 0.0, -1.78], ["N", 1.85, 0.0, 0.01], ["N", -2.96, 0.0, -0.02], ["Al", -2.5, 0.0, -1.84], ["Al", 2.48, 0.0, -1.9], ["Al", -2.55, 1.56, 0.93], ["Al", -2.55, -1.56, 0.93], ["Sc", -0.04, 3.15, -0.01], ["Sc", -0.04, -3.15, -0.01], ["Al", 2.53, 1.64, 0.95], ["Al", 2.53, -1.64, 0.95], ["Al", 0.04, -1.56, 2.78], ["Al", 0.04, 1.55, 2.79], ["Al", 0.02, 1.65, -2.76]], "+1": [["N", -0.54, -1.46, 0.96], ["N", -0.54, 1.46, 0.97], ["N", -0.48, 0.0, -1.85], ["N", 1.95, 0.0, -0.01], ["N", -2.88, 0.0, -0.03], ["Al", -2.43, 0.0, -1.87], ["Al", -2.46, 1.57, 0.92], ["Al", -2.46, -1.57, 0.92], ["Al", 2.52, 0.0, -1.88], ["Al", 0.08, 1.56, 2.75], ["Al", 0.08, -1.56, 2.75], ["Al", 2.58, 1.6, 0.92], ["Sc", 0.03, 3.17, -0.03], ["Al", 2.58, -1.61, 0.92], ["Sc", 0.03, -3.18, -0.03], ["Al", 0.07, 1.62, -2.77]], "0": [["N", -0.52, -1.52, 1.1], ["N", -0.52, 1.52, 1.1], ["N", -0.46, 0.0, -1.95], ["N", 2.05, 0.0, 0.04], ["N", -2.8, 0.0, 0.01], ["Al", -2.37, 0.0, -1.84], ["Al", -2.39, 1.57, 1.0], ["Al", -2.39, -1.57, 1.0], ["Al", 2.57, 0.0, -1.81], ["Sc", 0.07, -3.14, 0.04], ["Sc", 0.06, 3.15, 0.04], ["Al", 0.11, 1.62, -2.74], ["Al", 0.11, -1.62, -2.74], ["Al", 2.62, -1.58, 0.98], ["Al", 2.62, 1.58, 0.98], ["Al", 0.12, -1.56, 2.83]], "-1": [["N", -0.66, -1.57, 1.16], ["N", -0.58, 0.01, -1.98], ["N", -0.66, 1.58, 1.16], ["N", 2.08, 0.0, 0.06], ["N", -2.93, 0.0, 0.04], ["Al", -2.46, 0.01, -1.81], ["Al", 2.49, 0.01, -1.79], ["Sc", -0.03, -3.1, 0.06], ["Sc", -0.03, 3.11, 0.06], ["Al", -2.49, -1.57, 1.03], ["Al", -2.49, 1.58, 1.03], ["Al", 0.01, -1.61, -2.7], ["Al", 0.01, 1.62, -2.7], ["Al", 2.55, -1.58, 1.01], ["Al", 2.54, 1.59, 1.0], ["Al", 0.01, -1.56, 2.85]], "-2": [["N", -0.87, 1.57, 1.13], ["N", -0.87, -1.58, 1.13], ["N", -0.8, 0.0, -2.03], ["N", 2.2, 0.0, 0.04], ["Al", 2.36, 0.0, -1.83], ["Sc", -0.17, 3.06, 0.03], ["Sc", -0.17, -3.06, 0.03], ["Al", 2.43, 1.6, 0.98], ["Al", 2.43, -1.6, 0.98], ["Al", -0.16, 1.59, -2.7], ["Al", -0.16, -1.59, -2.7], ["Al", -2.65, 0.0, -1.8], ["Al", -0.15, 1.56, 2.8], ["Al", -0.15, -1.56, 2.79], ["N", -3.22, 0.0, 0.02], ["Al", -2.69, 1.55, 0.98]]}}}, "notes": {"on all the methods": ["Charges from +3 to −3 were calculated, in a supercell of 64 atoms whose images lie 9.8 Å apart. There, at one mean-value k-point, away from Γ, VASP relaxed 168 defect structures with PBEsol, and then, with r²SCAN, the best at each charge that the defect held. A relaxation stops, often at its first step in the second functional, once it is predicted to gain under 4 meV more in the first or 8 meV in the second (16 after its first step), and that gain is counted. One that runs out of steps may have up to 50 meV left. The size correction (after Kumagai and Oba) uses a static permittivity of 8.4 to 10.1 by axis. Of the structures in PBEsol, 24 began from random distortions on the reported site, at charges of +3, +2, +1, 0, −1 and −2. Where PBEsol left other forms near the best there, the lowest few were relaxed in r²SCAN too. Last, two in PBEsol began from the best structure of a nearby charge. That stage found no clearly lower state that is counted. Each of three sites of Al had its own search through the charges. The numbers here are for the site Al2, on which the defect costs least in r²SCAN, to within 0.05 eV, at a charge of 0. Of the five sites that Al has, only three were calculated.", "The levels on the other sites are only for information, and are from r²SCAN's energies in the first supercell, counted from HSE06's valence-band top. On Al4 it costs 0.09 eV less in mid-gap, and has (+3/+2) at 0.32 eV; (+2/+1) at 1.12 eV; (+1/0) at 2.92 eV; (0/−1) at 3.74 eV; (−1/−2) at 4.88 eV. On Al1 it costs 0.01 eV more in mid-gap, and has (+3/+2) at 0.27 eV; (+2/+1) at 0.89 eV; (+1/0) at 2.81 eV; (0/−1) at 3.84 eV; (−1/−2) at 4.70 eV.", "Only the nearest neighbours are listed, so longer bonds may be left out.", "An element's sites are numbered in the order in which the structure lists them.", "Every value leaves out spin–orbit coupling, which in r²SCAN hardly changes the host's gap.", "The host was relaxed with its symmetry kept. On a coarser k-mesh that both codes took, VASP's gap with the supercell's PAW files differs from our DFT code's in HSE06 by −0.011 eV (−0.2%), and in DD-RSH-CAM by −0.051 eV (−0.8%). The conduction-band bottom is set by our DFT code's gap, so depths below it from VASP's cells would change by as much against VASP's own.", "DD-RSH-CAM's share of exact exchange comes from the electronic permittivity in r²SCAN, and wasn't made self-consistent. Fitted to the screening in the random-phase approximation on r²SCAN's bands, its inverse range is 1.42 Å⁻¹.", "The search can still miss a lower structure. In 91 settled defects of a random sample, twelve further random starting structures at each charge that they held lowered the least energy at some Fermi level by over 0.1 eV in 11, in r²SCAN's first supercell. The median of those falls was 0.4 eV (17% of the gap), and the largest 1.9 eV. Counting unstable charges too, 27 of 424 states fell by over 0.1 eV. This record's values include no such further random structures.", "To scale any error here, 0.1 eV is 1.9% of this crystal's gap in HSE06. The tests and other runs of ours that the methods' notes cite mostly used earlier builds of the programs."], "on r²SCAN": ["Aligned by the mean electrostatic potential, HSE06's valence-band top lies 0.62 eV below r²SCAN's, and its conduction-band bottom 0.05 eV above r²SCAN's, whose gap is 4.67 eV with the supercell's settings. Unless it is said below, a deep level stays put while those edges move, so its depth changes by that edge's shift.", "With r²SCAN, VASP also relaxed the states that are stable or nearly so in a larger supercell, of 128 atoms whose images lie 11.9 Å apart, and corrected them likewise. That changed their energies by −0.08 eV at +3, −0.06 eV at +2, −0.08 eV at +1, −0.04 eV at 0, 0.00 eV at −1 and +0.15 eV at −2. The results include those changes, while the structures and the relaxation that follows a capture are the first cell's. Any other charge takes the change of the nearest one that was repeated. Counting from the valence-band top, the first cell alone gave (+3/+2) at 0.28 eV; (+2/+1) at 1.02 eV; (+1/0) at 2.73 eV; (0/−1) at 3.62 eV; (−1/−2) at 4.57 eV. A still larger cell might move (−1/−2) by up to as much again, either way.", "At a charge of +3, it has 4 N at 1.74 to 1.81 Å, where Al had 4 N at 1.87 to 1.95 Å. At a charge of +2, with one unpaired electron and 85% of the atoms' spin on one Cr, it has 4 N at 1.78 to 1.85 Å, where Al had 4 N at 1.87 to 1.95 Å. At a charge of +1, with two unpaired electrons and 93% of the atoms' spin on one Cr, it has 4 N at 1.83 to 1.95 Å, where Al had 4 N at 1.87 to 1.95 Å. At a charge of 0, with three unpaired electrons and 95% of the atoms' spin on one Cr, it has 4 N at 1.95 to 2.05 Å, where Al had 4 N at 1.87 to 1.95 Å. At a charge of −1, with four unpaired electrons and 93% of the atoms' spin on one Cr, it has 4 N at 2.07 Å, where Al had 4 N at 1.87 to 1.95 Å.", "These energies put the crystal 84 meV per atom above its competing phases of other formulas, so it is taken as level with them, which narrows the chemical potentials' range or fixes them.", "At a charge of 0 the defect can capture a hole from the valence-band top, which frees 2.77 eV. The atoms then move, by 1.2 amu^½ Å in mass-weighted distance, and give 0.73 eV to phonons, so the emission peaks at 2.03 eV. Of that relaxation, 0.22 eV is the correction for the cell's size, mostly for the ions' polarisation beyond it. The motion and its forces are only those within the cell. By the forces that set off that motion, the phonons' mean energy is 79 meV, and so the Huang–Rhys factor is 9.3. That makes the band 0.57 eV wide at half its height in the cold, and 0.59 eV at 300 K. The two states' parabolas cross 1.4 eV up, which is the classical barrier to capture without light. Any error in HSE06's gap passes into these energies. Stiff modes rule the phonons' mean energy, so the Huang–Rhys factor is a lower bound. This isn't the light of a transition within Cr's own d or f shells, which wasn't calculated. The hole is taken from its band's edge, though by this method it first traps itself in this crystal, by 0.40 eV, which would lower the zero-phonon line by as much. In our tests of an earlier version of this method in GaN, emission peaks were 0.15 to 0.9 eV too low, or 4 to 26% of its gap.", "At a charge of +1 at least one starting structure didn't settle, or moved atoms too far out for this cell, and is left out. Where Cr has a partly filled d or f shell, its levels are less sure, since r²SCAN misplaces such a shell.", "N₂ is taken as no richer than at 1000 K and 1 bar, and all else is at 0 K. With the Fermi level less than 1.28 eV above the valence-band top, or less than 0.42 eV below the conduction-band bottom, its energy is below zero, so it would form until it had pushed the Fermi level back. No growth is in equilibrium with so unstable a crystal. ", "The size correction reaches 2.3 eV in the first supercell, so the energy at a charge of +3 and −3 is less sure. The level (+3/+2) lies inside r²SCAN's own valence band, and would leave the gap if it moved with that edge to HSE06's. By this method, the last hole at a charge of +3 is bound hardly more deeply, if at all, than one that traps itself in the perfect crystal, which gains 0.40 eV with its self-interaction avoided. So it may belong or pass to the host, and that charge may not be stable. Its structure at a charge of −2 isn't described here, and may differ by bonds that are broken or made. HSE06 often makes so wide a gap too narrow, by a few tenths of an eV or, in the widest, by over 2 eV, so levels may lie further from one edge or both than is given, and one just inside the true gap may be missed. The edges' error also passes into the formation energies of charged states, and of those with a shallow or localised carrier.", "The chemical potentials rest on energies at 0 K in r²SCAN, by our DFT code, of the elements, the host and any competing phases, each relaxed within its symmetry and searched for lower magnetic states in small cells. Those phases were picked from lists of known and predicted crystals by earlier calculations and learned potentials' estimates, so one may have been missed. Unmeasured cells that seem to be only the host with a little of the guest weren't counted.", "The formation energy depends only on the difference between the two chemical potentials, and other pairs may give the same.", "The potentials depend on a compound of which our lists have no measured structure. If it isn't really so stable, the defect would usually cost less."], "on HSE06": ["Our DFT code then relaxed the perfect cell and seven of the defect's structures in HSE06, on the same lattice. The perfect cell's atoms moved by up to 0.01 Å, which gained 0.01 eV, and the defect's structures were given the same moves beforehand. The valence-band top and the gap of 5.35 eV are HSE06's by our DFT code for the crystal's own cell, whose atoms were relaxed likewise, but on a k-mesh and with its symmetry kept. That hardly changed the gap.", "At each structure's end our DFT code searched for a lower electronic state, with the net spin free. The atoms were held in that search, so it can miss a state that is lower only once they have moved. For the states that count it found none more than 0.03 eV lower.", "With r²SCAN, VASP also relaxed the states that are stable or nearly so in a larger supercell, of 128 atoms whose images lie 11.9 Å apart, and corrected them likewise. That changed their energies by −0.08 eV at +3, −0.06 eV at +2, −0.08 eV at +1, −0.04 eV at 0, 0.00 eV at −1 and +0.15 eV at −2. HSE06 wasn't run in that cell, and its energies at those charges are given the same changes. A still larger cell might move a level by up to as much again, either way. Any other charge takes the change of the nearest one that was repeated.", "As the Fermi level rises through the gap, the defect's charge goes from +2 to +1, then 0, then −1, then −2. (+2/+1) lies 0.53 eV above the valence-band top and 4.81 eV below the conduction-band bottom. (+1/0) lies 2.41 eV above the valence-band top and 2.94 eV below the conduction-band bottom. (0/−1) lies 3.39 eV above the valence-band top and 1.96 eV below the conduction-band bottom. (−1/−2) lies 4.71 eV above the valence-band top and 0.63 eV below the conduction-band bottom.", "Counting from the valence-band top, the study from r²SCAN's energies, in the same gap, has (+3/+2) at 0.30 eV; (+2/+1) at 1.01 eV; (+1/0) at 2.77 eV; (0/−1) at 3.66 eV; (−1/−2) at 4.72 eV.", "At a charge of +2, with one unpaired electron and 88% of the atoms' spin on one Cr, it has 4 N at 1.77 to 1.84 Å, where Al had 4 N at 1.88 to 1.95 Å. At a charge of +1, with two unpaired electrons and 94% of the atoms' spin on one Cr, it has 4 N at 1.83 to 1.94 Å, where Al had 4 N at 1.88 to 1.95 Å. At a charge of 0, with three unpaired electrons and 89% of the atoms' spin on one Cr, it has 4 N at 1.94 to 2.04 Å, where Al had 4 N at 1.88 to 1.95 Å. At a charge of −1, with four unpaired electrons and 85% of the atoms' spin on one Cr, it has 4 N at 2.08 Å, where Al had 4 N at 1.88 to 1.95 Å. At a charge of −2, with five unpaired electrons and 80% of the atoms' spin on one Cr, it has 4 N at 2.13 to 2.22 Å, where Al had 4 N at 1.88 to 1.95 Å.", "The defect's own relaxation in HSE06 gained 0.07 eV at +3, 0.02 eV at +2, 0.00 eV at +1, 0.01 eV at 0, 0.01 eV at −1, 0.01 eV at −2 and 0.03 eV at −3.", "At a charge of +1 the defect can capture an electron from the conduction-band bottom, which frees 2.94 eV. The atoms then move, by 1.2 amu^½ Å in mass-weighted distance, and give 0.87 eV to phonons, so the emission peaks at 2.07 eV. Of that relaxation, 0.23 eV is the correction for the cell's size, mostly for the ions' polarisation beyond it. The motion and its forces are only those within the cell. By the forces that set off that motion, the phonons' mean energy is 90 meV, and so the Huang–Rhys factor is 9.7. That makes the band 0.66 eV wide at half its height in the cold, and 0.68 eV at 300 K. The two states' parabolas cross 1.2 eV up, which is the classical barrier to capture without light. Any error in HSE06's gap passes into these energies. Stiff modes rule the phonons' mean energy, so the Huang–Rhys factor is a lower bound. This isn't the light of a transition within Cr's own d or f shells, which wasn't calculated. This hybrid's light, as it's calculated here, wasn't checked against measurement.", "At a charge of +1 at least one starting structure didn't settle, or moved atoms too far out for this cell, and is left out. Where Cr has a partly filled d or f shell, its levels are less sure, since its starting structures and spins come from semilocal functionals, and a hybrid too can misplace such a shell.", "HSE06 often makes so wide a gap too narrow, by a few tenths of an eV or, in the widest, by over 2 eV, so levels may lie further from one edge or both than is given, and one just inside the true gap may be missed."], "on DD-RSH-CAM": ["Our DFT code then relaxed the perfect cell and seven of the defect's structures in DD-RSH-CAM, on the same lattice. The perfect cell's atoms moved by up to 0.01 Å, which gained 0.01 eV, and the defect's structures were given the same moves beforehand. The valence-band top and the gap of 6.00 eV are DD-RSH-CAM's by our DFT code for the crystal's own cell, whose atoms were relaxed likewise, but on a k-mesh and with its symmetry kept. That hardly changed the gap. DD-RSH-CAM's share of exact exchange falls from 100% at short range to 22% at long range, which is the inverse of the crystal's electronic permittivity, and is half way between at 0.3 Å.", "At each structure's end our DFT code searched for a lower electronic state, with the net spin free. The atoms were held in that search, so it can miss a state that is lower only once they have moved. For the states that count it found none more than 0.03 eV lower.", "With r²SCAN, VASP also relaxed the states that are stable or nearly so in a larger supercell, of 128 atoms whose images lie 11.9 Å apart, and corrected them likewise. That changed their energies by −0.08 eV at +3, −0.06 eV at +2, −0.08 eV at +1, −0.04 eV at 0, 0.00 eV at −1 and +0.15 eV at −2. DD-RSH-CAM wasn't run in that cell, and its energies at those charges are given the same changes. A still larger cell might move a level by up to as much again, either way. Any other charge takes the change of the nearest one that was repeated.", "As the Fermi level rises through the gap, the defect's charge goes from +2 to +1, then 0, then −1, then −2. (+2/+1) lies 0.22 eV above the valence-band top and 5.79 eV below the conduction-band bottom. (+1/0) lies 2.35 eV above the valence-band top and 3.66 eV below the conduction-band bottom. (0/−1) lies 3.75 eV above the valence-band top and 2.25 eV below the conduction-band bottom. (−1/−2) lies 5.52 eV above the valence-band top and 0.48 eV below the conduction-band bottom.", "Counting from the valence-band top, the study from r²SCAN's energies, in HSE06's gap of 5.3 eV, has (+3/+2) at 0.30 eV; (+2/+1) at 1.01 eV; (+1/0) at 2.77 eV; (0/−1) at 3.66 eV; (−1/−2) at 4.72 eV. That puts (+3/+2) 5.04 eV, (+2/+1) 4.34 eV, (+1/0) 2.58 eV, (0/−1) 1.68 eV and (−1/−2) 0.63 eV below HSE06's conduction-band bottom.", "At a charge of +2, with one unpaired electron and 80% of the atoms' spin on one Cr, it has 4 N at 1.76 to 1.83 Å, where Al had 4 N at 1.87 to 1.96 Å. At a charge of +1, with two unpaired electrons and 93% of the atoms' spin on one Cr, it has 4 N at 1.83 to 1.93 Å, where Al had 4 N at 1.87 to 1.96 Å. At a charge of 0, with three unpaired electrons and 91% of the atoms' spin on one Cr, it has 4 N at 1.94 to 2.04 Å, where Al had 4 N at 1.87 to 1.96 Å. At a charge of −1, with four unpaired electrons and 88% of the atoms' spin on one Cr, it has 4 N at 2.11 Å, where Al had 4 N at 1.87 to 1.96 Å. At a charge of −2, with five unpaired electrons and 83% of the atoms' spin on one Cr, it has 4 N at 2.16 to 2.28 Å, where Al had 4 N at 1.87 to 1.96 Å.", "The defect's own relaxation in DD-RSH-CAM gained 0.16 eV at +3, 0.04 eV at +2, 0.01 eV at +1, 0.01 eV at 0, 0.05 eV at −1, 0.04 eV at −2 and 0.08 eV at −3.", "At a charge of +1 the defect can capture an electron from the conduction-band bottom, which frees 3.66 eV. The atoms then move, by 1.3 amu^½ Å in mass-weighted distance, and give 1.02 eV to phonons, so the emission peaks at 2.63 eV. Of that relaxation, 0.24 eV is the correction for the cell's size, mostly for the ions' polarisation beyond it. The motion and its forces are only those within the cell. By the forces that set off that motion, the phonons' mean energy is 93 meV, and so the Huang–Rhys factor is 11. That makes the band 0.72 eV wide at half its height in the cold, and 0.75 eV at 300 K. The two states' parabolas cross 1.7 eV up, which is the classical barrier to capture without light. Any error in DD-RSH-CAM's gap passes into these energies. Stiff modes rule the phonons' mean energy, so the Huang–Rhys factor is a lower bound. This isn't the light of a transition within Cr's own d or f shells, which wasn't calculated. This hybrid's light, as it's calculated here, wasn't checked against measurement.", "At a charge of +1 at least one starting structure didn't settle, or moved atoms too far out for this cell, and is left out. Where Cr has a partly filled d or f shell, its levels are less sure, since its starting structures and spins come from semilocal functionals, and a hybrid too can misplace such a shell. That near the valence-band top, and at so high a charge, (+2/+1) may not lie in the gap at all, given the error of the correction for the cell's size."]}, "run_times": ["HSE06 single point, with a search for lower states, in our DFT code, 2 runs (64 atoms): 113 to 392 s each on 8 vCPUs (AMD EPYC, Intel Xeon).", "HSE06 relaxation, with a search for lower states, in our DFT code, 8 runs (64 atoms): 65 to 874 s each on 8 vCPUs (AMD EPYC, Intel Xeon).", "HSE06 band edges of the host in our DFT code (16 atoms): 15 s on 16 vCPUs (AMD EPYC).", "HSE06 relaxation of the host's own cell in our DFT code (16 atoms): 73 s on 8 vCPUs (Intel Xeon).", "HSE06 band edges of the host in our DFT code (16 atoms): 43 s on 8 vCPUs (AMD EPYC).", "DD-RSH-CAM single point, with a search for lower states, in our DFT code, 2 runs (64 atoms): 198 to 612 s each on 8 vCPUs (AMD EPYC, Intel Xeon).", "DD-RSH-CAM relaxation, with a search for lower states, in our DFT code, 8 runs (64 atoms): 95 to 2,510 s each on 8 vCPUs (AMD EPYC, Intel Xeon).", "DD-RSH-CAM band edges of the host in our DFT code (16 atoms): 23 s on 16 vCPUs (AMD EPYC).", "DD-RSH-CAM relaxation of the host's own cell in our DFT code (16 atoms): 127 s on 8 vCPUs (Intel Xeon).", "DD-RSH-CAM band edges of the host in our DFT code (16 atoms): 192 s on 8 vCPUs (Intel Xeon).", "HSE06 single point of a reference in our DFT code, 2 runs (1 to 2 atoms): 12 to 151 s each on 8 vCPUs (AMD EPYC, Intel Xeon).", "r²SCAN single point, with a search for lower states, in our DFT code, 7 runs (64 atoms): 20 to 159 s each on 8 vCPUs (AMD EPYC, Intel Xeon).", "r²SCAN single point of a reference in our DFT code, 2 runs (1 to 2 atoms): 3 to 21 s each on 8 vCPUs (AMD EPYC, Intel Xeon).", "G₀W₀ of the host in our DFT code (16 atoms): 19 s on 16 vCPUs (AMD EPYC).", "G₀W₀ of a doped supercell in our DFT code (64 atoms): 29 s on 16 vCPUs (Intel Xeon)."]}